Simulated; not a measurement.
{"formula": "Cu8Sb", "space_group": "I4/mmm", "property": "optical response and colour of a metal", "method": {"name": "r²SCAN", "program": "dft", "known_error": "In our tests on 21 metals, its reflectance near 633 nm missed the measured one by 4 percentage points in the median, but by 19 to 28 in copper, TiN and AuAl₂, and in an earlier test by 38 in VN."}, "notes": ["The spectrum is that of independent particles, without local fields or spin–orbit coupling. The free electrons' damping isn't calculated, but taken as 0.1 eV. The transitions between bands are smeared by 0.1 eV, and their lifetimes, which would smooth peaks and dips, are left out.", "A reflectance is a flat surface's at normal incidence, and the colour is that of its mirror reflection in daylight. They and ε are means over polarisations. The film is free-standing and has that mean ε, and the sunlight is AM1.5G. The sphere is far smaller than the wavelength, and a value for a range is a mean over photon energy.", "r²SCAN puts the filled d bands of Cu too high, so any transitions from them begin too low, in a true metal by some tenths of an eV.", "The lowest plasmon is taken as the first energy at which ε₁ rises through zero with an ε₂ under 2, or under 5 if that zero is sharp. The strongest peak of energy loss can lie far higher. Over 8 eV ε₁ often grazes zero, so the plasmon can be many eV wide, and another zero could have counted. Its energy hasn't been tested against measurement."], "values": {"unscreened_plasma_energy_of_free_electrons_eV": 7.06, "least_unscreened_plasma_energy_over_polarisations_eV": 6.95, "polarisation_of_plasmon_and_onset": "none, as they are those of the mean ε", "lowest_plasmon_eV": 13.31, "interband_onset_eV": null, "reflectance_percent": {"450 nm": 56, "550 nm": 62, "633 nm": 74, "650 nm": 76}, "permittivity_at_633_nm": {"ε1": -13, "ε2": 10}, "interband_ε2": {"0.5 eV": 84, "0.75 eV": 77, "1 eV": 34, "1.25 eV": 16, "1.5 eV": 14, "2 eV": 9.3, "3 eV": 8.9, "5 eV": 6.7}, "plasmonic_quality_−ε1/ε2_at_633_nm": 1.3, "colour_CIELAB": {"L*": 84, "a*": 6, "b*": 7, "C*": 9}, "sunlight_absorbed_by_an_opaque_piece_percent": 24, "daylight_through_a_10_nm_film_percent": 36, "width_of_hyperbolic_range_eV": 0.0, "absorption_of_a_small_sphere_in_water_um2_per_um3": {"400 to 700 nm": 22, "700 to 1350 nm": 2.4}, "mean_interband_ε2_from_800_to_2500_nm": 43}, "structure": {"cell": {"a": 7.815, "c": 3.741}, "sites": [["Cu", "8h", 0.3256, 0.3256, 0], ["Cu", "8i", 0.3417, 0, 0], ["Sb", "2a", 0, 0, 0]], "relaxed_in": "r²SCAN", "starting_structure": "a calculated one from the Alexandria database"}, "ground_state": {"method": "r²SCAN", "program": "dft", "energy_above_hull_meV_per_atom": 63, "magnetic_order": "none"}, "notes_on_the_results": {"notes": ["The free electrons' plasma energy is 7.06 eV (6.9 across c and 7.3 along c). With the transitions between bands, the lowest plasmon lies at 13.31 eV, where the mean ε₁ rises through zero and ε₂, with the free electrons' part, is 1.6.", "The mean ε₂ of the transitions between bands is already over 1 at 0.3 eV, the lowest energy that is looked at, so no onset is given. A clear window, in which it stays under 1 just above the plasmon, is looked for only where the plasmon lies under 5 eV.", "At 633 nm, depending on the polarisation, it reflects 75% across c and 72% along c, a contrast of 3 points.", "The absorption of a small sphere of it in water has no strong, clear peak between 0.5 and 5 eV, but rises to 70 μm² per μm³ by 5 eV. The sphere's plasmon needs ε₁ near −3.5 and a small ε₂."]}, "run_times": {"this_property": ["r²SCAN single point with independent-particle optics (9 atoms, 648 k-points, 123 bands, k·p interpolation between the k-points): 2.5 min on 4 vCPUs (Intel Xeon)."]}}